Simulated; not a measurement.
{"formula": "MgZnSe2", "space_group": "Pmc2_1", "property": "point defect", "of": {"defect": "V on Mg's site"}, "method": {"name": "r²SCAN+rVV10 supercell at one k-point, searched from several starting structures in PBEsol, corrected for its size, and set against HSE06's band edges", "program": "VASP 6.6.1, with our DFT code for the band edges and the permittivity, and pydefect 0.10.1 for the correction", "known_error": "Twenty-nine levels of Ti to Cu, nearly all in tetrahedral semiconductors, were 0.2 eV from measured ones on average, but both in gaps of over 3.5 eV were 0.8 too high; formation energies were 0.5 eV off for Schottky and Frenkel pairs, nearly all in halides, and a like calculation of neutral oxygen vacancies was 0.8 eV off."}, "notes": ["Charges from +3 to −3 were calculated, in a supercell of 48 atoms whose images lie 9.8 Å apart. There, at one mean-value k-point, away from Γ, VASP relaxed 38 defect structures with PBEsol, and then, with r²SCAN+rVV10, the best at each charge that the defect held. A relaxation stops, often at its first step in the second functional, once it is predicted to gain under 4 meV more in the first or 8 meV in the second, and that gain is counted. One that runs out of steps may have up to 50 meV left. The size correction (after Kumagai and Oba) uses a static permittivity of 7.6 to 8.1 by axis.", "Where V has a partly filled d or f shell, its levels are less sure, since r²SCAN misplaces such a shell.", "The remaining notes are on the crystal's structure and ground state.", "The gap in r²SCAN+rVV10 is typically 20 to 30% too narrow, by our tests."], "caution": "Some of these results are doubtful; see the notes after them.", "structure": {"cell": {"a": 4.081, "b": 7.11, "c": 6.685}, "sites": [["Mg", "2a", 0, 0.1706, 0], ["Zn", "2b", 0.5, 0.3363, 0.4994], ["Se", "2a", 0, 0.1738, 0.3841], ["Se", "2b", 0.5, 0.3436, 0.8662]], "relaxed_in": "r²SCAN+rVV10", "starting_structure": "a calculated one from the Alexandria database"}, "values": {"host_band_gap_eV": 3.0, "stable_charges": [1, 0], "transition_levels": [{"charges": "+1/0", "above_valence_band_eV": 1.72, "below_conduction_band_eV": 1.28}], "formation_energy_with_fermi_level_at_valence_band_top_eV": {"+3": -0.13, "+2": -0.47, "+1": -0.5, "0": 1.21, "-1": 4.5}, "formation_energy_with_fermi_level_in_mid_gap_eV": 1.0, "growth_for_these_energies": {"favours_the_defect": "most", "chemical_potentials_from_elements_at_0_K_eV": {"V": -0.47, "Mg": -1.29}, "in_equilibrium_with": ["the phases into which the crystal would decompose, in its place", "solid MgSe from the Materials Project", "solid VSe from the Materials Project"]}, "unpaired_electrons": {"+1": 2, "0": 3}, "capture_of_a_carrier": {"charge_before": 0, "captures": "hole", "zero_phonon_line_eV": 1.72, "relaxation_energy_eV": 0.48, "mean_phonon_energy_meV": 22, "huang_rhys_factor": 21.4, "classical_barrier_to_nonradiative_capture_eV": 0.8, "emission_peak_if_radiative_eV": 1.24, "emission_width_at_300_K_eV": 0.38}}, "ground_state": {"method": "r²SCAN+rVV10", "program": "our DFT code", "energy_above_hull_meV_per_atom": 27, "magnetic_order": "none"}, "notes_on_the_results": {"notes": ["Aligned by the mean electrostatic potential, HSE06's valence-band top lies 0.33 eV below r²SCAN+rVV10's, and its conduction-band bottom 0.18 eV above r²SCAN+rVV10's, whose gap is 2.49 eV with the supercell's settings. Unless it is said below, a deep level stays put while those edges move, so its depth changes by that edge's shift.", "No negative state was found to be stable in the gap (though the crossing (0/−1) lies only 0.29 eV inside the conduction band).", "At a charge of +1, with two unpaired electrons and 91% of the atoms' spin on one V, it has 4 Se at 2.47 Å, where Mg had 4 Se at 2.56 Å. At a charge of 0, with three unpaired electrons and 95% of the atoms' spin on one V, it has 4 Se at 2.55 to 2.58 Å, where Mg had 4 Se at 2.56 Å.", "These energies put the crystal 27 meV per atom above its competing phases of other formulas, which is within the functional's error, so it is taken as level with them, which narrows the chemical potentials' range or fixes them.", "At a charge of 0 the defect can capture a hole from the valence-band top, which frees 1.72 eV. The atoms then move, by 3.9 amu^½ Å in mass-weighted distance, and give 0.48 eV to phonons, so the emission peaks at 1.24 eV. Of that relaxation, 0.12 eV is the correction for the cell's size, mostly for the ions' polarisation beyond it. The motion and its forces are only those within the cell. By the forces that set off that motion, the phonons' mean energy is 22 meV, and so the Huang–Rhys factor is 21. That makes the band 0.24 eV wide at half its height in the cold, and 0.38 eV at 300 K. The two states' parabolas cross 0.80 eV up, which is the classical barrier to capture without light. Any error in HSE06's gap passes into these energies. Stiff modes rule the phonons' mean energy, so the Huang–Rhys factor is a lower bound. This isn't the light of a transition within V's own d or f shells, which wasn't calculated. In our tests in GaN, this method's emission peaks were 0.15 to 0.9 eV too low.", "With the Fermi level at the valence-band top, the formation energy is 8.59 eV at a charge of −2 and 14.56 eV at −3. By these runs those charges are never stable, and in a larger cell the defect may not keep them.", "With the Fermi level less than 0.50 eV above the valence-band top its energy is below zero, so it would form until it had pushed the Fermi level back.", "The size correction reaches 1.8 eV, so the energy at a charge of +3 is less sure. Only the nearest neighbours are listed, so longer bonds may be left out. HSE06 often makes so wide a gap too narrow, by a few tenths of an eV or, in the widest, by over 2 eV, so levels may lie further from one edge or both than is given, and one just inside the true gap may be missed. The edges' error also passes into the formation energies of charged states, and of those with a shallow or localised carrier.", "Another form of this crystal is 3 meV per atom lower, so this one may be unstable to a distortion that this supercell can't hold."]}, "run_times": {"this_property": ["Our DFT code, r²SCAN single point, 2 runs (8 atoms): 7 s (54 k-points) and 10 s (192 k-points) on 4 vCPUs (AMD EPYC).", "Our DFT code, r²SCAN single point with band energies, 2 runs (8 atoms, 54 k-points): 8 s (bands at 4 k-points) and 16 s (bands at 78 k-points) on 4 vCPUs (AMD EPYC).", "Our DFT code, HSE06 single point (8 atoms, 54 k-points): 43 s on 16 vCPUs (Intel Xeon).", "Our DFT code, r²SCAN single point with band energies (8 atoms, 108 k-points, bands at 4 k-points): 7 s on 4 vCPUs (AMD EPYC).", "Our DFT code, r²SCAN DFPT Γ-point phonons, permittivity and Born charges with their ground state (8 atoms, 90 k-points, further k-points of its own for the field's response): 95 s on 16 vCPUs (Intel Xeon).", "pydefect, finite-size charge corrections, 41 runs: 1 to 3 s each on 4 vCPUs (AMD EPYC), summing to 87 s.", "Its runs, timed or not, include those on the perfect crystal, and any on an element, but not those behind its hull of competing phases."]}}